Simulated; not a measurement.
{"formula": "ZnRh2O4", "space_group": "Fd-3m", "property": "point defect", "of": {"defect": "interstitial O"}, "method": {"name": "HSE06 supercell at one k-point, with the atoms held where r²SCAN left them after a search in PBEsol, and corrected for its size", "program": "VASP 6.6.1, with our DFT code for the band gap and the permittivities, and pydefect 0.10.1 for the correction"}, "notes": ["Charges from 0 to −2 were calculated, in a supercell of 84 atoms whose images lie 10.4 Å apart. There, at one mean-value k-point, away from Γ, VASP relaxed eleven defect structures with PBEsol, and then, with r²SCAN, the best at each charge that the defect held. A relaxation stops, often at its first step in the second functional, once it is predicted to gain under 4 meV more in the first or 8 meV in the second, and that gain is counted. One that runs out of steps may have up to 50 meV left. The size correction (after Kumagai and Oba) uses a static permittivity of 11.0.", "Only its likeliest places were calculated, so a lower one may have been missed. Only the nearest neighbours are listed, so longer bonds may be left out.", "In such a compound of Rh, HSE06's gap may be too wide as well as too narrow, and the levels' depths err with it.", "The remaining notes are on the crystal's structure and ground state.", "The gap of an oxide of Zn, Cd, In or tetravalent Sn in r²SCAN is often half the real one."], "caution": "Some of these results are doubtful; see the notes after them.", "structure": {"origin_choice": 2, "cell": {"a": 8.521}, "sites": [["Zn", "8a", 0.125, 0.125, 0.125], ["Rh", "16d", 0.5, 0.5, 0.5], ["O", "32e", 0.2599, 0.2599, 0.2599]], "relaxed_in": "r²SCAN", "starting_structure": "a measured one from the Crystallography Open Database"}, "values": {"host_band_gap_eV": 2.9, "stable_charges": [0, -2], "further_charges_may_be_stable": true, "transition_levels": [{"charges": "0/-2", "above_valence_band_eV": 2.67, "below_conduction_band_eV": 0.23}]}, "ground_state": {"method": "r²SCAN", "program": "our DFT code", "energy_above_hull_meV_per_atom": 0, "magnetic_order": "none"}, "notes_on_the_results": {"notes": ["VASP then ran HSE06 on three of the defect's structures and on the perfect cell, with the atoms held. Those are the states that were stable in r²SCAN or might become so, and the hybrid hasn't tested any other charge. The valence-band top is the perfect cell's highest level, moved by r²SCAN's step from its k-point to the true top, and the gap of 2.9 eV is HSE06's by our DFT code.", "As the Fermi level rises through the gap, the defect's charge goes from 0 to −2. (0/−2) lies 2.67 eV above the valence-band top and 0.23 eV below the conduction-band bottom. It takes more than one electron at once, but there the charge −1 lies 0.05 eV higher, so near that a negative U isn't shown. No positive state was found to be stable in the gap.", "Counting from the valence-band top, the study from r²SCAN's energies, in the same gap, has (0/−2) at 2.36 eV.", "At a charge of −2, it has 2 Zn at 1.81 Å. At a charge of 0, it has 1 O at 1.48 Å, and one O atom has moved 0.7 Å away from it.", "At a charge of 0, HSE06 leaves a force of 2.1 eV/Å, net of any in the perfect cell, on an atom, so that state might gain up to some tenths of an eV by relaxing.", "No run was made at a positive charge, since the search stops where PBEsol shows no level of the defect's own for more holes, so such a state isn't ruled out. That near the conduction-band bottom, and at so high a charge, (0/−2) may not lie in the gap at all, given the error of the correction for the cell's size."], "on_the_method": {"known_error": "This sort of defect wasn't checked systematically, but donors' levels deeper than 0.1 eV were 0.3 eV from measured ones on average, and anion vacancies' 0.5 eV."}}, "run_times": {"this_property": ["Our DFT code, r²SCAN single point (14 atoms, 4×4×4 k-mesh): 4 s on 4 vCPUs (AMD EPYC 9R14).", "Our DFT code, HSE06 single point with band energies (14 atoms, 5×5×5 k-mesh, bands at 3 k-points): 57 s on 16 vCPUs (AMD EPYC).", "Our DFT code, r²SCAN single point with band energies (14 atoms, 5×5×5 k-mesh, bands at 4 k-points): 7 s on 4 vCPUs (AMD EPYC).", "Our DFT code, r²SCAN DFPT Γ-point phonons, permittivity and Born charges with their ground state (14 atoms, 5×5×5 k-mesh, further k-points of its own for the field's response): 37 s on 16 vCPUs (AMD EPYC).", "pydefect, finite-size charge corrections, 8 runs: 2 to 3 s each on 4 vCPUs, summing to 20 s.", "Its runs, timed or not, include those on the perfect crystal, and the semilocal search for the defect's structures."]}}